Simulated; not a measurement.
{"formula": "RbLi6IrO6", "space_group": "R-3m", "property": "Bader charges", "method": {"name": "r²SCAN, with Bader's analysis of the density", "program": "our DFT code", "known_error": "In our tests on over 100 crystals, our DFT code's and VASP's mean charges of an element differed by 0.01 e in the median, and by about 0.3 e at most, in perchlorates, where our DFT code's match a calculation with all the electrons."}, "notes": ["Sites are numbered by element in the order of the structure's list, and are given only where an element's atoms differ by 0.05 e or more.", "A range is over the atoms of one site, which the magnetic order or its distortion makes unlike.", "A Bader charge is not an oxidation state: in a salt it's usually smaller, and in an alloy it also counts how the atoms share the space.", "Our own script averages the atoms' charges, and gives any maximum of the density on a bond between two like atoms of a non-metal or metalloid to those atoms.", "The values leave out spin–orbit coupling.", "The remaining notes are on the crystal's structure and ground state.", "The magnetic orders were compared without spin–orbit coupling, which is strong on Ir, and can change which is lowest.", "r²SCAN can choose the wrong magnetic order, or give one to a crystal that really has none."], "caution": "The crystal's structure or ground state is in some doubt; see the notes after the results.", "values": {"mean_charges_e": {"Rb": 0.79, "Li": 0.88, "Ir": 1.99, "O": -1.34}, "charges_of_unlike_sites_e": {"O": {"from": -1.37, "to": -1.3}}, "mean_basin_volumes_Å3": {"Rb": 21.1, "Li": 2.9, "Ir": 11.7, "O": 14.9}}, "structure": {"cell": {"a": 8.209, "c": 7.169}, "sites": [["Rb", "3a", 0, 0, 0], ["Li", "18g", 0.3388, 0, 0.5], ["Ir", "3b", 0, 0, 0.5], ["O", "18h", 0.1176, 0.8824, 0.6545]], "relaxed_in": "r²SCAN", "starting_structure": "a calculated one, made by putting other elements into a structure from the Materials Project or the Crystallography Open Database and relaxing it with the learned potential PET-OMat"}, "ground_state": {"method": "r²SCAN", "program": "our DFT code", "energy_above_hull_meV_per_atom": 4, "magnetic_order": "antiferromagnetic"}, "notes_on_the_results": {"notes": ["The remaining notes are on the crystal's structure and ground state.", "The pattern of the opposed spins is in doubt, since the order that was lowest in rougher runs seems to lack a change of structure by which the ground state gained.", "A distortion to a lower symmetry strains the crystal by up to 1.2% and shifts atoms by up to 0.03 Å, which is averaged out in the structure that is given.", "Without a U, the gap in r²SCAN of a compound with moments on an open d shell can be several times too narrow.", "By the formula's charges, its Ir has four 5d electrons, and in an octahedron spin–orbit coupling usually leaves such an ion with no moment (J = 0). So the real crystal may well have no moments on Ir, and no order of them. In our tests K₂OsBr₆ and Ba₂YIrO₆ kept their moments even with the coupling, though both are really non-magnetic (Warzanowski et al., doi:10.1103/PhysRevB.108.125120, 2023; and Hammerath et al., arXiv:1707.06027, 2017)."]}, "run_times": {"this_property": ["Our DFT code, r²SCAN single point with Bader charges (28 atoms, 144 k-points, spin-polarised): 13 s on 16 vCPUs (AMD EPYC)."]}}